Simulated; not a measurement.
{"material": "amorphous C₄₈B₄₂H₁₀ at 1.727 g/cm³", "nominal_atomic_percent": {"B": 42.0, "C": 48.0, "H": 10.0}, "how_its_cells_were_made": "Learned potentials (NEPs) cooled 6 melts of about 110 atoms (starting temperature 3200 to 3500 K) at 7 to 30 K/ps, at the stated density. Of several coolings of each, the amorphous one of lowest energy was annealed by the learned potential PET-MAD. The amorphous ones were 6 from NEP89. VASP, in r²SCAN+rVV10 without spin, then relaxed each glass's atoms at 0 K. Springs hindered gas molecules from forming while it was hot. The density is an input. So fast a quench leaves far more dangling bonds than a real film has, and the composition may really crystallise or unmix.", "cell": "Number 4 of 6. One cell's values scatter about the glass's.", "atoms_in_the_cell": {"B": 47, "C": 53, "H": 11}, "structure": {"method": "A learned potential's quench, last relaxed in r²SCAN+rVV10 by our DFT code.", "cubic_cell_side_angstrom": 10.358, "positions_angstrom": {"B": [[5.01, 8.24, 2.44], [1.17, 5.69, 0.34], [6.49, 0.08, 9.81], [9.93, 5.85, 4.59], [3.21, 5.4, 2.76], [8.97, 3.45, 3.76], [1.46, 6.31, 4.64], [4.44, 9.68, 4.99], [3.38, 0.98, 5.42], [2.64, 2.34, 1.57], [9.06, 1.65, 5.8], [4.54, 3.04, 2.95], [6.41, 7.17, 3.16], [0.51, 10.34, 6.21], [1.87, 3.86, 3.95], [5.7, 0.58, 1.92], [0.38, 5.66, 2.63], [8.8, 9.78, 7.92], [5.84, 5.05, 3.43], [4.21, 1.7, 8.91], [3.78, 9.2, 3.37], [4.12, 0.62, 3.76], [0.51, 2.59, 5.48], [2.44, 1.13, 3.88], [1.88, 9.55, 3.77], [6.42, 2.21, 4.16], [2.24, 4.1, 8.06], [0.02, 7.68, 4.69], [5.5, 6.99, 5.62], [8.8, 7.2, 5.1], [2.8, 2.42, 7.89], [3.67, 0.4, 0.03], [4.02, 6.29, 9.26], [7.07, 7.72, 4.72], [7.65, 6.03, 5.44], [6.33, 8.86, 3.59], [8.14, 5.38, 2.61], [3.42, 6.4, 6.47], [2.94, 8.66, 5.0], [3.25, 9.82, 6.28], [4.37, 8.83, 8.64], [4.84, 9.16, 10.25], [3.34, 3.41, 9.33], [2.86, 3.62, 6.38], [8.44, 7.91, 1.57], [5.87, 8.79, 5.5], [10.34, 7.06, 8.8]], "C": [[0.76, 1.05, 7.64], [3.5, 9.79, 7.84], [3.76, 2.26, 6.38], [5.24, 0.37, 0.4], [6.25, 6.19, 4.53], [9.69, 2.34, 4.52], [0.27, 6.5, 1.3], [4.7, 7.97, 0.9], [6.98, 4.34, 2.59], [1.88, 1.2, 8.31], [10.07, 7.93, 6.31], [5.46, 1.53, 8.0], [2.9, 0.08, 2.74], [0.81, 4.79, 8.18], [4.93, 7.02, 6.94], [9.85, 9.68, 3.15], [6.62, 9.71, 2.32], [0.08, 1.56, 6.57], [0.63, 5.09, 5.69], [0.7, 5.76, 9.29], [2.5, 4.87, 0.71], [2.06, 2.52, 3.11], [6.56, 0.73, 8.4], [7.74, 6.84, 2.38], [3.41, 4.96, 7.18], [7.59, 9.18, 1.33], [9.44, 4.92, 3.32], [2.78, 3.48, 0.45], [7.52, 3.04, 3.29], [9.65, 8.02, 9.8], [4.12, 6.71, 0.42], [6.41, 1.89, 5.76], [0.44, 8.9, 3.71], [7.67, 0.57, 7.55], [3.46, 5.83, 1.28], [8.72, 9.07, 9.42], [0.4, 5.57, 6.95], [4.41, 4.48, 3.2], [5.27, 1.98, 6.68], [3.68, 4.88, 8.58], [1.48, 3.81, 5.47], [1.94, 10.19, 5.37], [2.71, 0.73, 1.3], [5.2, 1.64, 3.1], [2.96, 0.32, 8.79], [10.26, 6.9, 7.28], [2.63, 7.13, 5.41], [7.69, 9.61, 10.34], [1.79, 5.33, 3.34], [9.7, 7.48, 0.81], [4.46, 7.35, 8.17], [7.64, 1.33, 6.33], [9.87, 9.32, 6.77]], "H": [[6.55, 4.15, 1.6], [8.57, 7.41, 2.98], [7.75, 2.31, 2.49], [1.67, 0.49, 1.01], [9.77, 1.46, 3.88], [6.36, 9.3, 6.46], [8.8, 9.56, 3.39], [0.1, 3.96, 8.32], [1.01, 2.44, 2.75], [10.09, 0.14, 2.47], [7.57, 5.37, 6.43]]}}, "density": {"method": "It's an input.", "g_per_cm3": 1.73}, "pressure": {"method": "The static pressure at that density, in r²SCAN+rVV10 by our DFT code.", "known_error": "It was within 1.5 GPa of VASP's in 19 films. It depends on the quench, and isn't a prediction of a deposited film's stress.", "gpa": -7.5}, "thermal_conductivity": {"method": "Calculated by the harmonic theory of Allen and Feldman, in r²SCAN+rVV10 without spin, by our plane-wave PAW DFT code. That relaxed the cell's atoms again at its volume, to 0.003 eV/Å, and found its force constants by perturbation theory, at 500 eV and the k-point (¼, ¼, ¼). They were interpolated to 4×4×4 wavevectors. The long-ranged forces of the Born charges are left out in this cell, where the filled and empty levels at that k-point, which may be a defect's, lie within 0.5 eV, and the levels there are smeared by 0.05 eV. A mode's diffusivity sums its couplings to the others by the heat flux, and we gave that sum's delta function a Gaussian's standard deviation of 2.1 meV, which is four spacings of the lower half of the modes. The modes have Bose–Einstein statistics, and the structure is frozen at every temperature. Anharmonicity, the long free paths of sound waves, any electrons' heat and a film's interfaces are left out.", "known_error": "It failed its check, and can read far too low. For 17 films of silicon nitride, silicon and carbon at room temperature, it gave a median 0.7 of the measured value, and 0.4 to 1.0 for eight in ten. It told them apart no better than one constant does. Hydrogenated silicon came out at a third of the measured value, and a bulk diamond-like carbon at under a tenth. Three carbon films read 0.8 to 1.5 at room temperature, and 0.4 to 0.9 at 100 K.", "cautions": ["Some of these results are doubtful; see the notes after them."], "at_300_k_w_per_m_k": 1.26, "along_x_y_and_z_at_300_k_w_per_m_k": [1.15, 1.26, 1.38], "by_temperature_w_per_m_k": {"100 K": 0.376, "150 K": 0.644, "200 K": 0.891, "250 K": 1.1, "300 K": 1.26, "400 K": 1.49, "500 K": 1.63, "600 K": 1.72}, "notes_on_the_results": {"cautions": ["In this cell, halving or doubling the Gaussian changes the value at 100 K by 17%."]}}, "run_times": ["r²SCAN+rVV10 relaxation, perturbation theory and Allen–Feldman sums in our DFT code (111 atoms): 329 s on 16 vCPUs (AMD EPYC)."]}